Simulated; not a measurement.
{"step": "Cu(CH3CH(CH2)CH3)* → Cu* + CH3CH(CH2)CH3*", "abbreviations": {"CH3CH(CH2)CH3": "isobutyl, C4H9"}, "face": "θ-CuAl₂(001)", "about": "Part of a network of reactions for the thermal atomic layer deposition of CuAl2 on itself. The slab was cut from the crystal at rev-vdW-DF2's lattice (a = 6.044, c = 4.870 Å), and is 7.1 Å thick, with its lowest 55% of atoms held and Al outermost. In rev-vdW-DF2 it had the lowest surface energy of 29 endings of 9 low-index faces that aren't polar, each in its smallest cell, at chemical potentials midway between those of the film's equilibria with its two neighbouring solids. In rev-vdW-DF2's tests of this slab with Cl, CO and an adatom, a finer k-mesh than the energies' moved an energy of adsorption by up to 0.07 eV (5.8%), a wider cell (where the site was the same) by 0.02 eV (1.8%), and more held layers by 0.10 eV (8.0%), where the percentages are of those energies' mean size. The film is taken to be this form of the crystal, though it may grow in another, or be amorphous.", "method": "Plane-wave PAW DFT in our DFT code. rev-vdW-DF2 made the structures and vibrations, from starts that learned potentials proposed, and r²SCAN+rVV10, optB88-vdW and RPBE are single points on those structures. optB88-vdW is close kin to rev-vdW-DF2, so their agreement shows little, and RPBE has no dispersion, so it binds large fragments too weakly. A star marks what is adsorbed. Each fragment is alone in its cell on a clean face, where a film that grows is crowded and rough. Energies are electronic, with no zero-point energy unless they say so. The slab is Al64Cu24, with its lowest 48 atoms held, in a cell of 1.46 nm² by 27.5 Å, with a dipole correction. Its k-mesh is 3×3 for structures and 3×3 for energies, which are extrapolated from a Gaussian smearing of 0.2 eV. Each energy had a search for lower electronic states. rev-vdW-DF2's also tested for a magnet, and the other methods have spin only where it found one. Wavenumbers are with the slab held still, so by the reduced mass the stretch of a bond to one of its atoms is too low, by up to about half where that atom is much the lighter. Reactants and products are each at their lowest found, and apart, from runs that aren't among those timed here. Atoms count as bonded within 1.22 times the sum of their covalent radii plus 0.1 Å, and hollows of different stacking aren't told apart.", "search": "The learned potential PET-MAD began 18 scans and 40 guesses with the bonds half made, and refined the lowest, which it also tried at 24 other places. Another learned potential climbed from 32 copies of the lowest tops. DFT tried 4 of the lowest paths, and a lower one may exist. Moves between sites and conformers are taken to be faster than the step. One calculator jumped between all these structures, which is the likely cause of any warning on its trajectory's energy.", "known_errors": ["Against 15 barriers of small molecules on Ru, Rh, Ir and NiAl, derived from measurements (three are those of functionals that match molecular beams, one of them RPBE), the mean absolute error was 0.41 eV (46% of the mean size) in rev-vdW-DF2, 0.50 (55%) in r²SCAN+rVV10, 0.35 (39%) in optB88-vdW and 0.16 (18%) in RPBE. On average rev-vdW-DF2 put the 7 from the gas 0.56 eV (77%) too low, the 5 splittings on the surface 0.29 eV (31%) too low and the 3 recombinations 0.28 eV (22%) too high. In rev-vdW-DF2, 29 differences between them of over 0.2 eV (0.87 on average) were 58% off, and 86% had the right sign. So rev-vdW-DF2 missed our pass mark (0.2 eV and 25%, with differences under 50% off and 85% right in sign). RPBE met it. Trends between faces are barely tested. No measured case had a halogen, a precursor or a large ligand, or was on Mo or a silicide.", "In all 26 whole reactions that were checked against tabulated enthalpies (of metal halides, carbonyls and RuO₄), all four methods put the way from the gaseous precursor to the film too far uphill, by a mean 1.6 to 1.9 eV a molecule (47% to 57% of the mean size). Their spread doesn't show this error, and how it's shared among the steps is unknown.", "A random 162 steps were searched again on PET-MAD alone, about three times as hard and from another seed. In rev-vdW-DF2 its top was over 0.1 eV lower (about 14% of a typical barrier) in 24, and that much higher in 11. Only 10 of the lower ones were converged saddles that lead to the products, and those were at most 0.5 eV lower.", "As a test of the program alone, VASP made r²SCAN+rVV10 single points on the same structures for 1099 steps of smaller fragments without spin. Its barriers differed from our DFT code's by a mean 0.004 eV (0.6% of their mean size), and by at most 0.03."], "outcome": "The top is a saddle that was converged on DFT's forces, with a negative curvature along its mode. DFT relaxations from its two sides gave the structures before and after it. Those could stop at 0.05 eV/Å, so either may be a shelf and no true minimum.", "top_above_the_reactants_eV": {"rev-vdW-DF2": 0.45, "r²SCAN+rVV10": 0.58, "optB88-vdW": 0.38, "RPBE": 0.49, "range": "0.20 eV, 42% of their mean size (0.20 eV without RPBE)"}, "reaction_energy_eV": {"rev-vdW-DF2": -0.07, "r²SCAN+rVV10": -0.14, "optB88-vdW": -0.14, "RPBE": 0.01, "range": "0.15 eV, of values near zero (0.07 eV without RPBE)", "signs": "too near zero to tell"}, "rates": {"about": "By transition-state theory, at kT/h over the highest in free energy of the top and the two sides, with no tunnelling, diffusion or count of equivalent paths. Where two fragments meet, a constant is per site, and is to be multiplied by both coverages. The adsorbate's atoms vibrate harmonically on a rigid slab, with imaginary modes and those under 50 cm⁻¹ raised to that, which understates the entropy of what is loosely bound.", "°C": [200, 300, 400], "forward": {"rev-vdW-DF2_zero_point_change_to_the_top_eV": -0.01, "rev-vdW-DF2_prefactor_over_the_top_at_300_°C_per_s": "2.3e+12", "log10_rate_constant_per_s": {"rev-vdW-DF2": [7.7, 8.5, 9.1], "r²SCAN+rVV10": [6.3, 7.4, 8.1], "optB88-vdW": [8.4, 9.1, 9.6], "RPBE": [7.3, 8.2, 8.8], "range": [2.1, 1.7, 1.5], "range_without_RPBE": [2.1, 1.7, 1.5]}}, "backward": {"rev-vdW-DF2_zero_point_change_to_the_top_eV": -0.02, "rev-vdW-DF2_prefactor_over_the_top_at_300_°C_per_s": "3.9e+12", "log10_rate_constant_per_s": {"rev-vdW-DF2": [7.2, 8.2, 8.9], "r²SCAN+rVV10": [5.1, 6.4, 7.4], "optB88-vdW": [7.2, 8.1, 8.8], "RPBE": [7.7, 8.6, 9.2], "range": [2.6, 2.2, 1.8], "range_without_RPBE": [2.1, 1.8, 1.5]}}}, "in_rev-vdW-DF2": {"apart": {"Cu(CH3CH(CH2)CH3)*": "Cu to 4 Al and 1 Cu", "Cu*": "Cu to 4 Al and 2 Cu", "CH3CH(CH2)CH3*": "C to 1 Al"}, "along_the_path": {"before": {"eV_against_the_top_on_the_structures_mesh": -0.37, "parting_Cu1–C2_Å": 2.23, "bonded": "Cu to 4 Al and 1 Cu; C to 1 Al"}, "top": {"eV_against_the_top_on_the_structures_mesh": 0.0, "parting_Cu1–C2_Å": 3.5, "bonded": "Cu to 3 Al and 1 Cu; C to 1 Al"}, "after": {"eV_against_the_top_on_the_structures_mesh": -0.5, "parting_Cu1–C2_Å": 4.93, "bonded": "Cu to 4 Al and 2 Cu; C to 1 Al"}}, "at_the_top": {"bonds_to_the_slab_Å": {"Cu1–Al(s)": [2.35, 2.36, 3.0], "Cu1–Cu(s)": [2.43], "C2–Al(s)": [2.02]}, "own_bonds_Å": {"C2–C5": 1.54, "C5–C7": 1.53, "C5–C11": 1.53}, "bader_charge_e": -1.5, "bader_charges_e": {"Cu1": -0.76, "C2": -0.64, "C5": 0.08, "C7": 0.02, "C11": 0.03}, "work_function_eV": {"clean": 4.06, "with_it": 4.1}, "d_band_centre_of_the_bonded_atoms_when_clean_eV": -3.8, "largest_move_of_a_slab_atom_Å": 0.6, "wavenumbers_cm-1": "16i 8 38 67 88 139 144 169 241 248 310 362 394 545 605 800 887 934 937 997 1028 1117 1152 1169 1273 1281 1339 1359 1388 1427 1431 1443 1449 2676 2894 2908 2923 2950 2969 2987 2992 2997", "structure_Å": "Cu1 0.00 0.00 1.20; C2 -2.20 2.37 2.53; H3 -2.80 1.52 2.90; H4 -1.17 2.21 2.89; C5 -2.75 3.69 3.09; H6 -2.59 4.51 2.33; C7 -4.26 3.61 3.33; H8 -4.68 4.58 3.63; H9 -4.48 2.88 4.13; H10 -4.79 3.27 2.43; C11 -2.02 4.15 4.35; H12 -2.41 5.10 4.73; H13 -2.13 3.39 5.15; H14 -0.94 4.27 4.15; Cu(s) -0.91 0.52 -0.99; Al(s) 2.74 -0.32 0.02; Al(s) -0.05 -2.07 0.07; Al(s) 1.06 1.85 0.20; Al(s) -2.01 2.33 0.52"}}, "doubts": ["Some of these results are doubtful; see the notes after them."], "notes_on_the_results": {"doubts": ["Cu* moves distant atoms of the slab by up to 0.63 Å, so its energy may include a change of the face itself."]}, "run_times": ["a search for a fragment's poses with the learned potential PET-MAD (102 atoms): 769 s on 16 vCPUs (AMD EPYC).", "a search for a step's saddles with the learned potential PET-MAD (102 atoms): 1,798 s on 16 vCPUs (AMD EPYC).", "rev-vdW-DF2 search for a saddle and its ends in our DFT code, with the learned potential PET-MAD choosing the steps, 2 runs (102 atoms): 1,929 to 5,743 s each on 32 vCPUs (Intel Xeon).", "rev-vdW-DF2 relaxation of a slab in our DFT code (88 atoms): 45 s on 16 vCPUs (AMD EPYC).", "rev-vdW-DF2 single point on a slab in our DFT code, with a search for lower electronic states, 3 runs (88 to 102 atoms): 40 to 401 s each on 16 vCPUs (AMD EPYC, Intel Xeon).", "r²SCAN+rVV10 single point on a slab in our DFT code, with a search for lower electronic states, 2 runs (88 to 102 atoms): 124 to 265 s each on 16 vCPUs (AMD EPYC).", "optB88-vdW single point on a slab in our DFT code, with a search for lower electronic states, 2 runs (88 to 102 atoms): 56 to 72 s each on 16 vCPUs (AMD EPYC).", "RPBE single point on a slab in our DFT code, with a search for lower electronic states, 2 runs (88 to 102 atoms): 32 to 63 s each on 16 vCPUs (AMD EPYC, Intel Xeon).", "searches for saddles and their ends with a learned potential, and not DFT (102 atoms): 53 s on one shared H100.", "rev-vdW-DF2 force constants of an adsorbate by finite differences in our DFT code, 3 runs (102 atoms): 722 to 1,838 s each on 16 vCPUs (AMD EPYC, Intel Xeon)."]}